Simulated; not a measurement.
{"material": "Hf0.5Zr0.5O2 with Y on 6.25% of the cation sites and W on 3.12% of the cation sites, stress-free", "series": ["Hf0.5Zr0.5O2 with 2 X on cation sites and 1 W on cation sites, in a cell of 32 formula units, stress-free: the element X changes", "Fluorite oxides with 2 Y on cation sites and 1 W on cation sites, in a cell of 32 formula units, stress-free: the host changes", "Hf0.5Zr0.5O2 with 2n Y on cation sites and n W on cation sites, in a cell of 32 formula units, stress-free: the number n changes"], "method": "Plane-wave PAW DFT in our DFT code, with static nuclei, in a neutral periodic cell of 32 formula units, Zr15Hf14Y2WO64. Structures were searched with the learned potential PET-MAD, which also proposed the steps, and relaxed on r²SCAN+rVV10's forces at the k-point (¼, ¼, ¼). Values in r²SCAN, PBEsol and LDA are each relaxed again in that functional, on its own lattice, and HSE06's are single points on the r²SCAN+rVV10 structures. Energies, gaps and charges are taken on four k-points that include Γ, after a search for lower electronic states, which also tries spin in the main method, and in the others if the gap is narrow. A gap is between the last filled and the first empty level there, a defect's included. The smooth cutoff is centred at 570 eV, or 510 eV in HSE06. The cell's edges are free and its angles held. The polar phase's long axis is a, its polar and spacer layers alternate along b, and its polar axis is c. Space groups are those of the pure oxides. The starting state was tested for a plateau by relaxing its atoms further, towards 0.001 eV/Å, and then its cell if they moved, and any fall of over 0.5 meV per formula unit was kept. The reversed states and any minimum on a route weren't tested so. The cations are in one fixed quasi-random arrangement. Coordinations are Hoppe's effective ones, with their weighted bond lengths. The dopants' and vacancies' sites aren't searched again in the reversed state, so it can differ in energy. Uniform reversal is a climbing elastic band on which the rows of anions along c are held in step, as is the ions' net shift along a and b. The atoms are otherwise free. A barrier is its top over the starting state. That top wasn't tested for a second unstable direction, so a lower way may lie beside it. The polarisation is half the charge that a reversal moves along c, by Berry phases. Those phases, and the images' and the reversed state's energies, are at (¼, ¼, ¼). The steepest slope is the field along c at which the band's own path would run downhill throughout. Nothing is relaxed in a field, so it only estimates the intrinsic coercive field. Real films switch by nuclei and moving walls, at lower fields. The free path holds no atoms, and its barrier depends on the cell's size. It was searched with PET-MAD, on which its way between the saddles rests. The other methods have only the saddle that is highest in the main one.", "known_errors": ["The checks against measurements give mean differences, for r²SCAN+rVV10 unless another method is named. Our marks were set beforehand. A value's is in brackets, and changes between compositions or stresses have to be within 50% of their size, with 80% going the right way.", "The polarisation by the tetragonal route, against spontaneous ones inferred from Y-doped HfO2 films: 12% off on 3 values (mark 20%). This met our marks.", "That polarisation, against √3 times the remanent one of (111) HfO2 films with Ce, Y or Zr: 2.1 times as large on 5 values (mark 20%); the changes are 46% off; 2 of 2 go the right way. This missed our marks. A remanent value counts only the part of a film that is polar and switches.", "The steepest slope of a uniform reversal's energy against its polarisation, on the route where it's least, against the coercive fields along c of (111) HfO2 films with Ce, Y or Zr: 7.7 times as large on 5 values (mark 50%). This missed our marks. Films switch by nuclei and moving walls.", "Barriers have no measured values. Other dopants weren't checked, nor the effects of vacancies or strain.", "VASP's r²SCAN+rVV10 differs by 4% on 22 barriers (of 74 meV per formula unit on average).", "In undoped crystals, on 24 barriers (of 106 meV per formula unit on average), the differences from the RPA are 5% for r²SCAN+rVV10, 7% for r²SCAN, 5% for PBEsol, 9% for LDA and 12% for HSE06.", "The free path is searched twice, the second time harder, and the lower sound one is kept. ", "Our DFT code warns that the Berry phases' mesh is coarse, but 2×2×4 k-points changed 15 polarisations by 0.3% at most.", "Another quasi-random arrangement of the dopants changed 48 uniform barriers by 11% on average, and 37 meV per formula unit at most."], "doubts": ["Some of these results are doubtful; see the notes after them."], "starting_state": {"r²SCAN+rVV10": {"a_b_c_A": [5.262, 5.054, 5.078], "volume_per_cation_site_A3": 33.76, "by_element": {"Y": {"coordination": 6.7, "bond_A": 2.259, "bader_charge_e": 2.25}, "Hf": {"coordination": 6.7, "bond_A": 2.132, "bader_charge_e": 2.73}, "Zr": {"coordination": 6.7, "bond_A": 2.145, "bader_charge_e": 2.69}, "W": {"coordination": 6.2, "bond_A": 1.967, "bader_charge_e": 3.14}, "O": {"coordination": 3.3, "bond_A": 2.132, "bader_charge_e": -1.35}}, "mean_anion_shifts_from_fluorite_A": {"tetragonal_along_a": 0.354, "polar_along_c": 0.284, "antipolar_along_c": 0.28}}, "gap_eV": {"r²SCAN+rVV10": 2.93, "HSE06": 3.99}}, "uniform_reversal": {"by the tetragonal structure": {"motion": "The threefold oxygens go back through their fluorite sites, and the same layers end polar.", "barrier_meV_per_formula_unit": {"r²SCAN+rVV10": 46.8, "r²SCAN": 43.9, "PBEsol": 45.7, "LDA": 45.9, "HSE06": 41.4}, "polarisation_uC_per_cm2": {"r²SCAN+rVV10": 52.7, "r²SCAN": 50.4, "PBEsol": 53.2, "LDA": 55.6}, "steepest_slope_as_a_field_there_and_back_MV_per_cm": {"r²SCAN+rVV10": [12.0, 11.2], "r²SCAN": [11.6, 10.0], "PBEsol": [11.9, 11.0], "LDA": [13.3, 12.5]}, "reversed_state's_energy_meV_per_formula_unit": {"r²SCAN+rVV10": -5.7, "r²SCAN": -5.7, "PBEsol": -5.2, "LDA": -5.5}, "r²SCAN+rVV10": {"tetragonal_minimum": "yes", "anions'_mean_travel_against_the_cations_A": 0.567, "effective_charge_of_an_anion_over_that_travel_e": -1.96, "images": {"charge_switched_uC_per_cm2": [0.0, 7.7, 15.2, 22.4, 28.9, 40.7, 51.5, 62.0, 72.0, 81.2, 89.6, 97.6, 105.4], "energy_meV_per_formula_unit": [0.0, 8.4, 26.4, 42.0, 46.7, 37.0, 28.0, 35.9, 41.5, 36.6, 20.6, 2.6, -5.7], "largest_force_left_eV_per_A": 0.04}}, "top": {"r²SCAN+rVV10": {"a_b_c_A": [5.251, 5.09, 5.088], "volume_per_cation_site_A3": 34.0, "by_element": {"Y": {"coordination": 7.2, "bond_A": 2.29, "bader_charge_e": 2.26}, "Hf": {"coordination": 6.2, "bond_A": 2.117, "bader_charge_e": 2.73}, "Zr": {"coordination": 6.4, "bond_A": 2.139, "bader_charge_e": 2.69}, "W": {"coordination": 4.6, "bond_A": 1.861, "bader_charge_e": 3.12}, "O": {"coordination": 3.1, "bond_A": 2.119, "bader_charge_e": -1.35}}, "mean_anion_shifts_from_fluorite_A": {"tetragonal_along_a": 0.306, "polar_along_c": 0.121, "antipolar_along_c": 0.092}}, "gap_eV": {"r²SCAN+rVV10": 3.25, "HSE06": 4.3}}}, "with the layers changing roles": {"motion": "The spacer layers turn polar as the polar ones turn into spacers. Halfway is the Pbcn structure, or the tetragonal one where the antipolar shift vanishes.", "barrier_meV_per_formula_unit": {"r²SCAN+rVV10": 45.7, "r²SCAN": 42.5, "PBEsol": 44.6, "LDA": 43.7, "HSE06": 40.7}, "polarisation_uC_per_cm2": {"r²SCAN+rVV10": 53.0, "r²SCAN": 50.7, "PBEsol": 53.4, "LDA": 55.8}, "steepest_slope_as_a_field_there_and_back_MV_per_cm": {"r²SCAN+rVV10": [10.7, 10.6], "r²SCAN": [9.9, 10.3], "PBEsol": [11.2, 11.1], "LDA": [12.2, 11.3]}, "reversed_state's_energy_meV_per_formula_unit": {"r²SCAN+rVV10": 0.5, "r²SCAN": 0.7, "PBEsol": 0.3, "LDA": 0.0}, "antipolar_shift_near_halfway_A": {"r²SCAN+rVV10": 0.02, "r²SCAN": 0.01, "PBEsol": 0.01, "LDA": 0.01}, "r²SCAN+rVV10": {"anions'_mean_travel_against_the_cations_A": 0.569, "effective_charge_of_an_anion_over_that_travel_e": -1.96, "images": {"charge_switched_uC_per_cm2": [0.0, 3.1, 6.5, 10.9, 16.5, 23.4, 32.5, 40.5, 50.6, 63.8, 74.5, 80.6, 86.7, 93.6, 99.8, 106.0], "energy_meV_per_formula_unit": [0.0, 1.5, 5.9, 14.6, 27.3, 40.7, 45.6, 42.6, 37.4, 39.6, 43.7, 41.9, 33.5, 19.2, 6.1, 0.5], "largest_force_left_eV_per_A": 0.08}}, "top": {"r²SCAN+rVV10": {"a_b_c_A": [5.251, 5.091, 5.081], "volume_per_cation_site_A3": 33.96, "by_element": {"Y": {"coordination": 7.2, "bond_A": 2.294, "bader_charge_e": 2.26}, "Hf": {"coordination": 6.2, "bond_A": 2.119, "bader_charge_e": 2.73}, "Zr": {"coordination": 6.4, "bond_A": 2.14, "bader_charge_e": 2.69}, "W": {"coordination": 4.8, "bond_A": 1.879, "bader_charge_e": 3.13}, "O": {"coordination": 3.1, "bond_A": 2.122, "bader_charge_e": -1.35}}, "mean_anion_shifts_from_fluorite_A": {"tetragonal_along_a": 0.303, "polar_along_c": 0.103, "antipolar_along_c": 0.088}}, "gap_eV": {"r²SCAN+rVV10": 3.23, "HSE06": 4.29}}}, "across the cation planes": {"motion": "The threefold oxygens go on through a plane of cations, by the Pbcm structure. That moves charge the opposite way to the other two routes.", "barrier_meV_per_formula_unit": {"r²SCAN+rVV10": 146.6, "r²SCAN": 159.6, "PBEsol": 149.8, "LDA": 146.5, "HSE06": 178.9}, "polarisation_uC_per_cm2": {"r²SCAN+rVV10": 67.5, "r²SCAN": 69.0, "PBEsol": 67.3, "LDA": 67.0}, "steepest_slope_as_a_field_there_and_back_MV_per_cm": {"r²SCAN+rVV10": [15.9, 15.7], "r²SCAN": [16.9, 16.7], "PBEsol": [16.7, 16.4], "LDA": [16.6, 16.5]}, "reversed_state's_energy_meV_per_formula_unit": {"r²SCAN+rVV10": 1.7, "r²SCAN": 1.9, "PBEsol": 1.6, "LDA": 1.2}, "r²SCAN+rVV10": {"anions'_mean_travel_against_the_cations_A": 0.701, "effective_charge_of_an_anion_over_that_travel_e": -2.03, "images": {"charge_switched_uC_per_cm2": [0.0, 7.8, 17.6, 31.3, 48.1, 67.1, 86.3, 103.1, 116.8, 126.7, 135.0], "energy_meV_per_formula_unit": [0.0, 8.1, 34.3, 79.6, 126.6, 146.5, 127.2, 81.5, 36.6, 10.3, 1.7], "largest_force_left_eV_per_A": 0.05}}, "top": {"r²SCAN+rVV10": {"a_b_c_A": [5.287, 5.002, 4.983], "volume_per_cation_site_A3": 32.94, "by_element": {"Y": {"coordination": 6.6, "bond_A": 2.271, "bader_charge_e": 2.24}, "Hf": {"coordination": 6.2, "bond_A": 2.117, "bader_charge_e": 2.72}, "Zr": {"coordination": 6.2, "bond_A": 2.129, "bader_charge_e": 2.68}, "W": {"coordination": 5.7, "bond_A": 1.927, "bader_charge_e": 3.12}, "O": {"coordination": 3.0, "bond_A": 2.107, "bader_charge_e": -1.34}}, "mean_anion_shifts_from_fluorite_A": {"tetragonal_along_a": 0.368, "polar_along_c": 0.62, "antipolar_along_c": 0.619}}, "gap_eV": {"r²SCAN+rVV10": 2.9, "HSE06": 3.9}}}}, "easiest_uniform_route": {"r²SCAN+rVV10": "with the layers changing roles or by the tetragonal structure (within 2 meV)", "r²SCAN": "with the layers changing roles or by the tetragonal structure (within 2 meV)", "PBEsol": "with the layers changing roles or by the tetragonal structure (within 2 meV)", "LDA": "with the layers changing roles", "HSE06": "with the layers changing roles or by the tetragonal structure (within 2 meV)"}, "lowest_free_path_found": {"search": "PET-MAD relaxed 14 paths, towards 3 reversed states. The one that was kept, by its r²SCAN+rVV10 top, began as the route with the layers changing roles, taken as a moving front. It has 2 high summits in PET-MAD, of which r²SCAN+rVV10 refined 1.", "barrier_meV_per_formula_unit": {"r²SCAN+rVV10": 35.5, "HSE06": 31.0}, "r²SCAN+rVV10": {"barrier_eV_per_cell": 1.14, "barrier_over_the_lowest_uniform_one": 0.78, "rows_of_oxygen_at_the_top": {"under a fifth of the way": 8, "on their way": 4, "over four fifths of the way": 4}}, "top": {"r²SCAN+rVV10": {"a_b_c_A": [5.232, 5.095, 5.085], "volume_per_cation_site_A3": 33.89, "by_element": {"Y": {"coordination": 7.2, "bond_A": 2.295, "bader_charge_e": 2.26}, "Hf": {"coordination": 6.4, "bond_A": 2.125, "bader_charge_e": 2.73}, "Zr": {"coordination": 6.5, "bond_A": 2.145, "bader_charge_e": 2.69}, "W": {"coordination": 5.0, "bond_A": 1.88, "bader_charge_e": 3.13}, "O": {"coordination": 3.2, "bond_A": 2.127, "bader_charge_e": -1.35}}, "mean_anion_shifts_from_fluorite_A": {"tetragonal_along_a": 0.294, "polar_along_c": 0.096, "antipolar_along_c": 0.058}}, "gap_eV": {"r²SCAN+rVV10": 3.42, "HSE06": 4.5}}}, "changes": {"from": "Hf0.5Zr0.5O2, stress-free", "the barrier to uniform reversal by the tetragonal structure, in meV per formula unit": {"r²SCAN+rVV10": -15.4, "r²SCAN": -17.2, "PBEsol": -13.5, "LDA": -11.0, "HSE06": -18.0, "methods_agree_on_the_sign": "yes"}, "the barrier to uniform reversal with the layers changing roles, in meV per formula unit": "Not compared, as the two cases' bands pass by different structures halfway.", "the barrier to uniform reversal across the cation planes, in meV per formula unit": {"r²SCAN+rVV10": -1.6, "r²SCAN": -2.2, "PBEsol": -2.6, "LDA": -1.8, "HSE06": -2.6, "methods_agree_on_the_sign": "too close to tell"}, "the barrier on the lowest free path found, in meV per formula unit": {"methods_agree_on_the_sign": "yes among these, but there is no value in r²SCAN, PBEsol and LDA", "note": "The two paths lead to different reversed states, by different routes, which the methods can rank differently."}, "the polarisation that reverses by the tetragonal structure, in μC/cm²": {"r²SCAN+rVV10": -1.1, "r²SCAN": -1.6, "PBEsol": -1.3, "LDA": -1.1, "methods_agree_on_the_sign": "yes"}, "the polarisation that reverses across the cation planes, in μC/cm²": {"r²SCAN+rVV10": 0.2, "r²SCAN": 0.5, "PBEsol": 0.3, "LDA": 0.3, "methods_agree_on_the_sign": "too close to tell"}}, "r²SCAN+rVV10_structure_at_the_top_with_the_layers_changing_roles": {"cell_A": [[10.502, 0.0, 0.0], [0.0, 10.182, 0.0], [0.0, 0.0, 10.163]], "fractional_positions": {"Y": "0.0062 0.0020 0.0134; 0.4994 0.4924 0.5143", "Hf": "0.0079 0.0033 0.5117; 0.9957 0.2444 0.7570; 0.0011 0.5025 0.5156; 0.9899 0.7521 0.2648; 0.2617 0.2399 0.5109; 0.2532 0.7494 0.5154; 0.5080 0.2478 0.2670; 0.4945 0.2463 0.7627; 0.5077 0.5132 0.0104; 0.5104 0.7544 0.2594; 0.7460 0.9990 0.7619; 0.7601 0.2463 0.0063; 0.7542 0.2458 0.5182; 0.7626 0.7505 0.0081", "Zr": "0.9868 0.2499 0.2638; 0.0030 0.5045 0.0066; 0.9918 0.7459 0.7604; 0.2384 0.0065 0.2593; 0.2441 0.0038 0.7612; 0.2580 0.2454 0.0026; 0.2444 0.5061 0.7612; 0.2652 0.7577 0.0178; 0.5071 0.0081 0.0151; 0.5024 0.9931 0.5123; 0.4923 0.7457 0.7611; 0.7463 0.0077 0.2614; 0.7398 0.5034 0.2628; 0.7432 0.4998 0.7614; 0.7503 0.7449 0.5126", "W": "0.2283 0.5007 0.2643", "O": "0.1468 0.1424 0.1415; 0.1026 0.1367 0.3903; 0.1469 0.1253 0.6346; 0.1163 0.1447 0.8830; 0.0772 0.4026 0.1685; 0.1618 0.3888 0.3949; 0.0947 0.3793 0.6460; 0.1638 0.3963 0.9105; 0.1624 0.6242 0.1473; 0.0947 0.6274 0.3858; 0.1416 0.6270 0.6354; 0.1039 0.6379 0.8924; 0.1067 0.8712 0.1593; 0.1607 0.8891 0.4094; 0.0914 0.8817 0.6535; 0.1676 0.8886 0.9038; 0.3982 0.1452 0.1351; 0.3516 0.0940 0.3961; 0.3983 0.1247 0.6356; 0.3597 0.1159 0.8865; 0.3196 0.3960 0.1577; 0.4017 0.3375 0.4017; 0.3425 0.3657 0.6540; 0.4147 0.3627 0.9090; 0.4097 0.6408 0.1354; 0.3298 0.5950 0.3809; 0.3850 0.6270 0.6421; 0.3544 0.6165 0.8944; 0.3551 0.8881 0.1506; 0.4131 0.8349 0.4134; 0.3421 0.8720 0.6490; 0.4148 0.8630 0.9066; 0.6480 0.1393 0.1382; 0.6024 0.1213 0.3875; 0.6486 0.1207 0.6358; 0.6067 0.1394 0.8890; 0.5736 0.4001 0.1618; 0.6585 0.3694 0.3950; 0.6038 0.3704 0.6588; 0.6645 0.3966 0.9158; 0.6554 0.6369 0.1359; 0.6031 0.6292 0.3825; 0.6443 0.6274 0.6414; 0.6063 0.6400 0.8897; 0.5987 0.8951 0.1562; 0.6579 0.8821 0.4020; 0.5920 0.8807 0.6568; 0.6629 0.8961 0.9120; 0.8891 0.1270 0.1437; 0.8532 0.1193 0.3940; 0.8993 0.1160 0.6385; 0.8550 0.1202 0.8821; 0.8332 0.3688 0.1510; 0.9080 0.3649 0.4086; 0.8463 0.3623 0.6554; 0.9158 0.3581 0.9048; 0.9052 0.6267 0.1359; 0.8498 0.6191 0.3891; 0.8937 0.6153 0.6387; 0.8540 0.6120 0.8899; 0.8463 0.8677 0.1555; 0.9096 0.8653 0.4068; 0.8391 0.8617 0.6537; 0.9047 0.8556 0.8987"}}, "notes_on_the_results": {"doubts": ["r²SCAN+rVV10 found no saddle near the free path's top, which was only relaxed across PET-MAD's path, and wasn't relaxed in other functionals."]}, "run_times": ["tighter r²SCAN+rVV10 relaxations of the phases in our DFT code, 14 runs (96 atoms): 55 to 137 s each on 8 vCPUs (AMD EPYC 9755).", "one route's r²SCAN+rVV10 relaxations and elastic bands in our DFT code, with starts and steps from PET-MAD, 3 runs (96 atoms): 825 to 2,583 s each on 8 vCPUs (AMD EPYC 9755).", "a search for paths with PET-MAD, and its r²SCAN+rVV10 saddles in our DFT code, 2 runs (96 atoms): 1,285 to 1,922 s each on 16 vCPUs (Intel Xeon 6975P-C).", "r²SCAN+rVV10 single points in our DFT code, with a search for lower electronic states and Bader charges (96 atoms): 2,001 s on 8 vCPUs (AMD EPYC 9755).", "the phases, bands and saddle relaxed again in r²SCAN, in our DFT code, with steps from PET-MAD (96 atoms): 3,006 s on 8 vCPUs (AMD EPYC 9755).", "tighter r²SCAN relaxations of the phases in our DFT code (96 atoms): 425 s on 8 vCPUs (AMD EPYC 9755).", "r²SCAN single points in our DFT code, with a search for lower electronic states (96 atoms): 749 s on 8 vCPUs (AMD EPYC 9755).", "the phases, bands and saddle relaxed again in PBEsol, in our DFT code, with steps from PET-MAD (96 atoms): 1,625 s on 8 vCPUs (AMD EPYC 9755).", "tighter PBEsol relaxations of the phases in our DFT code (96 atoms): 287 s on 8 vCPUs (AMD EPYC 9755).", "PBEsol single points in our DFT code, with a search for lower electronic states (96 atoms): 259 s on 8 vCPUs (AMD EPYC 9755).", "the phases, bands and saddle relaxed again in LDA, in our DFT code, with steps from PET-MAD (96 atoms): 2,329 s on 8 vCPUs (AMD EPYC 9755).", "tighter LDA relaxations of the phases in our DFT code (96 atoms): 180 s on 8 vCPUs (AMD EPYC 9755).", "LDA single points in our DFT code, with a search for lower electronic states (96 atoms): 148 s on 8 vCPUs (AMD EPYC 9755).", "HSE06 single points in our DFT code, with a search for lower electronic states (96 atoms): 76 s on one H100.", "r²SCAN+rVV10 single points in our DFT code, with a search for lower electronic states and Berry phases (96 atoms): 2,666 s on 8 vCPUs (AMD EPYC 9755).", "r²SCAN single points in our DFT code, with a search for lower electronic states and Berry phases (96 atoms): 3,038 s on 8 vCPUs (AMD EPYC 9755).", "PBEsol single points in our DFT code, with a search for lower electronic states and Berry phases (96 atoms): 733 s on 8 vCPUs (AMD EPYC 9755).", "LDA single points in our DFT code, with a search for lower electronic states and Berry phases (96 atoms): 780 s on 8 vCPUs (AMD EPYC 9755).", "r²SCAN+rVV10 single points in our DFT code, with a search for lower electronic states, 2 runs (96 atoms): 257 to 279 s each on 8 vCPUs (AMD EPYC 9755)."]}